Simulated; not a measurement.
{"formula": "Co3PdSb8", "space_group": "P2/m", "property": "Mössbauer parameters", "of": {"nucleus": "121Sb"}, "method": {"name": "r²SCAN", "program": "dft", "known_error": "In our tests its isomer shifts missed 16 measured ones by 0.5 mm/s on average, and its quadrupole couplings missed 83 measured ones of various elements, three of them Sb's, by 10% in the median."}, "notes": ["The parameters are for atoms at rest. Velocities are for the γ ray of 37.13 keV. The coupling is eQVzz, for the ground level's tabulated quadrupole moment Q of −543 mb (Stone, IAEA, INDC(NDS)-0833, 2021). A site's number counts its element's sites in the structure's order.", "The isomer shift is against InSb, from the density at the nucleus by a straight line that is fitted to the measured shifts of 16 sites. In our tests that line put InSb itself at +0.47 mm/s, and not at zero. How well it ranks similar crystals hasn't been tested.", "Spin–orbit coupling is left out, which can move the gradients at and beside Sb. In our tests it moved some heavy elements' by next to nothing, and Bi's in Bi₂Se₃ by over half.", "The remaining notes are on the crystal's structure and ground state.", "r²SCAN puts the magnetic metals Cr, Fe and Co too low in energy beside many of their compounds, so one that has been made can seem unstable, most of all where that element is among its competing phases."], "structure": {"cell": {"a": 5.487, "b": 3.579, "c": 12.853, "beta": 90.1}, "sites": [["Co", "1a", 0, 0, 0], ["Co", "2n", 0.4989, 0.5, 0.7541], ["Pd", "1c", 0, 0, 0.5], ["Sb", "2m", 0.2084, 0, 0.6906], ["Sb", "2m", 0.2111, 0, 0.1748], ["Sb", "2n", 0.2912, 0.5, 0.9311], ["Sb", "2n", 0.3138, 0.5, 0.4224]], "relaxed_in": "r²SCAN", "starting_structure": "a calculated one, made by putting other elements into a structure from the Materials Project or the Crystallography Open Database and relaxing it with the learned potential PET-OMat"}, "values": {"sites": {"Sb1": {"isomer_shift_mm_per_s": -0.56, "quadrupole_coupling_mm_per_s": 4.33, "Vzz_1e21_V_per_m2": -9.87, "asymmetry": 0.45, "Vzz_axis": "at 46° to its shortest bond (to Co)"}, "Sb2": {"isomer_shift_mm_per_s": -0.39, "quadrupole_coupling_mm_per_s": 8.58, "Vzz_1e21_V_per_m2": -19.6, "asymmetry": 0.34, "Vzz_axis": "towards a neighbouring Co"}, "Sb3": {"isomer_shift_mm_per_s": -0.4, "quadrupole_coupling_mm_per_s": 6.75, "Vzz_1e21_V_per_m2": -15.4, "asymmetry": 0.25, "Vzz_axis": "at 15° to its shortest bond (to Co)"}, "Sb4": {"isomer_shift_mm_per_s": -0.73, "quadrupole_coupling_mm_per_s": 8.62, "Vzz_1e21_V_per_m2": -19.7, "asymmetry": 0.37, "Vzz_axis": "towards a neighbouring Co"}}, "mean_isomer_shift_mm_per_s": -0.52}, "ground_state": {"method": "r²SCAN", "program": "dft", "energy_above_hull_meV_per_atom": 31, "magnetic_order": "none"}, "notes_on_the_results": {"notes": ["By Löwdin's projections, Sb2's valence shell holds 1.72 s and 3.34 p electrons, of which the p orbital along the axis of Vzz holds 1.23 electrons, and the two across it 1.06 each on average; Sb3's valence shell holds 1.72 s and 3.33 p electrons, of which the p orbital along the axis of Vzz holds 1.20 electrons, and the two across it 1.06 each on average; Sb4's valence shell holds 1.70 s and 3.28 p electrons, of which the p orbital along the axis of Vzz holds 1.20 electrons, and the two across it 1.04 each on average. These counts move charge from anions to cations, so they compare only between sites with like neighbours, and to about 0.03 electron. In our tests an imbalance of under 0.2 electron followed the gradient poorly. In a few test crystals an s electron was worth about −19 mm/s of shift, and a p electron +1."]}, "run_times": {"this_property": ["r²SCAN single point with electric field gradients, 2 runs (12 atoms): 18 s (336 k-points) and 29 s (720 k-points) on 16 vCPUs (AMD EPYC).", "r²SCAN single point (12 atoms, 336 k-points): 25 s on 16 vCPUs (AMD EPYC).", "Together these used 19 vCPU-minutes."]}}